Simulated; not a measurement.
{"formula": "Ca2InGaTe5", "space_group": "Cmc2_1", "property": "band gap", "method": {"name": "HSE06, without phonons or spin–orbit coupling, but for the values that name the coupling", "program": "dft", "known_error": "In our tests on 150 semiconductors to which it gave 1 to 4 eV, HSE06 missed the measured gap by 0.3 eV on average, and was up to about 1 eV too narrow in ionic ones."}, "notes": ["HSE06's band edges were sought on its k-mesh, at points where the ground state's bands lie at or near their edges, and where its own levels pointed to a narrower gap. So a place that symmetry doesn't fix is usually taken from those bands, and is only rough.", "The change that spin–orbit coupling makes to the gap is from HSE06 made self-consistent with it.", "In our tests on 16 gaps under 4 eV, HSE06 with the coupling was 0.2 eV narrower than measured on average, and it can be 1 eV narrower in an ionic crystal.", "Coordinates of k are in the reciprocal axes of the conventional cell."], "values": {"band_gap_eV": 1.06, "gap_type": "indirect", "valence_top_at": "near k = (0.17, 1, 0)", "conduction_bottom_at": "zone-boundary point k = (0.5, 0.5, 0)", "least_direct_gap_eV": 1.13, "least_direct_gap_at": "zone-boundary point k = (0, 1, 0)", "band_gap_with_spin_orbit_eV": 0.86, "least_direct_gap_with_spin_orbit_eV": 1.08}, "structure": {"cell": {"a": 4.212, "b": 20.133, "c": 13.049}, "sites": [["Ca", "4a", 0, 0.1091, 0], ["Ca", "4a", 0, 0.1161, 0.3722], ["In", "4a", 0, 0.2271, 0.6453], ["Ga", "4a", 0, 0.4344, 0.22], ["Te", "4a", 0, 0.0431, 0.6054], ["Te", "4a", 0, 0.2795, 0.9888], ["Te", "4a", 0, 0.3129, 0.2951], ["Te", "4a", 0, 0.3649, 0.6796], ["Te", "4a", 0, 0.4951, 0.3937]], "relaxed_in": "r²SCAN+rVV10", "starting_structure": "a calculated one from the Alexandria database"}, "ground_state": {"method": "r²SCAN+rVV10", "program": "dft", "energy_above_hull_meV_per_atom": 68, "band_gap_eV": 0.79, "band_gap_with_spin_orbit_eV": 0.59, "magnetic_order": "none"}, "run_times": {"this_property": ["HSE06 single point with band energies (18 atoms, 24 k-points, bands at 6 k-points): 57 s on 32 vCPUs (AMD EPYC).", "HSE06 single point with band energies (18 atoms, 10 k-points, bands at 4 k-points): 38 s on 16 vCPUs (AMD EPYC).", "HSE06+SOC single point with band energies (18 atoms, 10 k-points, bands at 4 k-points): 3.2 min on 32 vCPUs (AMD EPYC).", "Together these used 2.4 vCPU-hours."]}}